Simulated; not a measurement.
{"material": "amorphous In₅₈Sn₃₁Si₆W₅ oxide", "family": "amorphous oxide semiconductors", "design": {"base": "In", "second": "Si", "second_percent": 6, "third": "Sn", "third_percent": 31, "fourth": "W", "fourth_percent": 5}, "nominal_atomic_percent": {"In": 21.01, "O": 63.77, "Si": 2.17, "Sn": 11.23, "W": 1.81}, "method": "One cell of this glass, which learned potentials quenched from the melt and DFT then relaxed. One cell's values scatter about the glass's. Springs kept the hot anions from pairing. So fast a quench leaves more disorder than a real glass has, and the composition may really crystallise or unmix. VASP then calculated the cells in r²SCAN+rVV10 at one k-point, without spin. A cell counts as relaxed if no force is over 0.15 eV/Å. A learned potential proposes how the ions follow a strain or a field, and directions in which it slides are pinned. That can leave one cell's modulus a fifth too high. The moduli are Voigt's averages, an upper bound. Neighbours are counted within 1.32 times the cation's usual distance to its three nearest anions, and their means are over the cations. The mean bond length averages each kind of bond's median. The formation energy is from the elements' crystals and molecules, whose runs had their own cutoff and k-meshes, with no correction. The electrons' responses are plain r²SCAN's. ε∞ is from our DFT code, by perturbation theory on a 3×3×3 mesh, with the cells as VASP had relaxed them. The ions' part of κ is VASP's, with Born charges from a finite field at one k-point. The spectrum is VASP's, of independent electrons on a 3×3×3 mesh, with the empty bands raised by HSE06's shift. Tauc's line is fitted where α is 30,000 to 200,000 per cm, and no gap is given where it ends well below the cells' lowest transitions. The index is at 633 nm, from our DFT code's ε∞, with that spectrum's dispersion.", "check_against_measurements": {"summary": "Against measurements on dense films and bulk glasses of oxides and oxynitrides, this method's mean error, and its root-mean-square error in a change, were: density 1% low and 5% (45 cases); Young's modulus 18% low and 21% (29 cases); index 1% high and 3% (34 cases); dielectric constant κ 3% low and 37% (76 cases); Tauc gap 13% low and 23% (31 cases, and 1 with no value). Over amorphous materials of all sorts, they were 1% high and 2% for 50 bond lengths, and 1% high and 13% for 53 coordination numbers. No formation energy or thermal conductivity was compared. Those cases had ε∞ from VASP's finite field at one k-point, so the index and κ with our DFT code's ε∞ haven't been compared with measurements.", "properties": {"density": {"bar": "met", "least_change_taken_as_resolved": "12%"}, "Young's modulus": {"bar": "missed, with an error in a change of 21% (23% among films), against a bar of 11% and 64% for predicting no change", "least_change_taken_as_resolved": "26%"}, "refractive index": {"bar": "missed, with an error in a change of 4.1% among films, against a bar of 3.5% and 19% for predicting no change", "least_change_taken_as_resolved": "7%"}, "dielectric constant κ": {"bar": "missed, with an error in a change of 37% (45% among films), against a bar of 15% and 90% for predicting no change", "least_change_taken_as_resolved": "57%"}, "mean bond length": {"bar": "missed, with an error in a change of 2.7% among films, against a bar of 2% and 22% for predicting no change", "least_change_taken_as_resolved": "4%"}, "mean coordination number": {"bar": "missed, with an error in a change of 13% (15% among films), against a bar of 10% and 69% for predicting no change", "least_change_taken_as_resolved": "17%"}}}, "atoms_in_the_cell": {"In": 22, "O": 65, "Si": 2, "Sn": 11, "W": 2}, "density_g_per_cm3": 6.766, "youngs_modulus_gpa": 122.632, "mean_coordination": 5.676, "mean_bond_length_angstrom": 2.105, "formation_energy_ev_per_atom": -1.887, "static_dielectric_constant": 18.153, "refractive_index": 2.156, "tauc_gap_ev": 2.546, "bulk_modulus_gpa": 119.509, "shear_modulus_gpa": 46.138, "electronic_dielectric_constant": 4.409, "hse06_gap_between_levels_at_gamma_ev": 2.464, "failures": [], "structure_from_the_learned_potential": {"cubic_cell_side_angstrom": 10.929, "positions_angstrom": {"In": [[0.137, 10.38, 8.857], [2.814, 5.514, 3.011], [6.844, 0.424, 2.892], [10.288, 5.425, 2.626], [7.966, 7.934, 3.768], [1.681, 7.923, 10.487], [6.152, 5.157, 2.949], [4.897, 7.148, 5.587], [1.509, 1.298, 5.716], [5.185, 8.156, 8.616], [9.211, 2.333, 8.329], [2.618, 5.254, 6.839], [10.887, 3.931, 5.888], [8.0, 5.476, 7.913], [9.143, 0.046, 5.643], [4.204, 2.878, 4.75], [9.902, 2.081, 3.088], [1.203, 8.653, 3.617], [3.848, 5.168, 10.552], [8.26, 8.527, 7.532], [5.868, 0.147, 6.804], [1.348, 2.575, 8.884]], "O": [[5.924, 10.484, 4.837], [0.629, 8.386, 5.714], [7.632, 4.957, 10.897], [1.409, 10.675, 7.065], [5.348, 2.213, 6.503], [0.902, 1.707, 1.732], [6.564, 7.613, 0.573], [10.887, 9.93, 2.457], [10.721, 0.908, 4.623], [6.164, 6.978, 4.021], [10.138, 5.767, 0.401], [2.607, 8.791, 1.166], [2.231, 3.358, 5.663], [0.698, 3.581, 10.669], [1.859, 5.856, 10.721], [8.165, 7.041, 9.36], [6.123, 4.082, 4.792], [9.584, 3.557, 1.606], [6.588, 3.318, 1.961], [4.82, 1.339, 3.059], [3.609, 5.633, 4.998], [5.047, 9.673, 10.31], [1.19, 6.782, 2.863], [2.249, 10.467, 3.233], [7.892, 1.265, 6.972], [7.833, 1.975, 9.866], [3.447, 0.884, 5.264], [6.379, 7.124, 7.213], [9.843, 7.008, 4.242], [3.401, 7.291, 7.284], [2.976, 3.208, 0.678], [3.922, 4.646, 8.402], [3.377, 8.755, 4.988], [4.207, 3.905, 2.895], [9.627, 10.06, 7.526], [10.022, 3.931, 4.086], [10.713, 1.361, 9.505], [2.908, 0.598, 0.12], [5.098, 9.47, 2.457], [4.192, 9.896, 7.561], [6.732, 3.86, 7.851], [8.237, 9.134, 5.469], [9.321, 7.938, 0.886], [5.447, 1.005, 8.909], [9.616, 4.453, 9.068], [1.188, 4.603, 8.302], [2.158, 9.338, 9.011], [8.068, 6.142, 2.291], [0.706, 5.846, 5.898], [1.235, 4.252, 2.326], [7.993, 1.598, 4.345], [6.733, 9.742, 8.272], [0.115, 2.278, 7.101], [4.126, 7.247, 10.148], [4.387, 6.248, 1.678], [7.982, 9.618, 2.597], [8.458, 10.042, 10.336], [3.164, 1.793, 8.476], [9.404, 6.876, 6.865], [0.291, 9.788, 10.881], [8.874, 3.919, 6.621], [0.2, 7.049, 9.141], [6.121, 0.967, 0.828], [5.206, 3.502, 10.491], [8.725, 1.026, 1.637]], "Si": [[10.553, 7.047, 5.72], [1.408, 3.161, 1.157]], "Sn": [[5.033, 2.989, 8.485], [2.43, 9.008, 6.822], [4.615, 8.244, 1.003], [6.8, 0.073, 10.073], [9.359, 9.972, 1.16], [1.569, 10.712, 1.343], [7.277, 2.922, 5.868], [3.617, 10.888, 9.322], [8.019, 2.989, 0.62], [4.778, 2.487, 1.356], [4.119, 10.435, 3.938]], "W": [[0.137, 5.371, 9.803], [8.089, 6.715, 0.315]]}}, "structure_relaxed_by_dft": {"cubic_cell_side_angstrom": 10.913, "positions_angstrom": {"In": [[0.135, 10.37, 8.85], [2.807, 5.503, 3.005], [6.836, 0.421, 2.88], [10.271, 5.426, 2.611], [7.956, 7.923, 3.762], [1.647, 7.919, 10.497], [6.137, 5.149, 2.927], [4.891, 7.144, 5.57], [1.507, 1.295, 5.703], [5.179, 8.134, 8.605], [9.187, 2.326, 8.318], [2.618, 5.247, 6.823], [10.85, 3.929, 5.875], [7.968, 5.476, 7.895], [9.128, 0.046, 5.63], [4.192, 2.874, 4.742], [9.879, 2.085, 3.075], [1.177, 8.632, 3.618], [3.839, 5.156, 10.535], [8.255, 8.515, 7.53], [5.86, 0.14, 6.792], [1.334, 2.568, 8.862]], "O": [[5.928, 10.462, 4.826], [0.642, 8.375, 5.726], [7.603, 4.958, 10.866], [1.409, 10.666, 7.063], [5.338, 2.213, 6.491], [0.899, 1.703, 1.724], [6.573, 7.627, 0.586], [10.868, 9.919, 2.467], [10.704, 0.918, 4.612], [6.168, 6.954, 4.017], [10.108, 5.761, 0.387], [2.615, 8.787, 1.168], [2.221, 3.356, 5.647], [0.679, 3.591, 10.649], [1.85, 5.847, 10.703], [8.162, 7.048, 9.344], [6.112, 4.073, 4.768], [9.581, 3.552, 1.584], [6.57, 3.303, 1.953], [4.8, 1.329, 3.056], [3.608, 5.624, 4.983], [5.044, 9.653, 10.306], [1.195, 6.78, 2.82], [2.246, 10.446, 3.248], [7.878, 1.262, 6.96], [7.814, 1.964, 9.85], [3.448, 0.877, 5.272], [6.371, 7.096, 7.198], [9.855, 7.027, 4.226], [3.394, 7.272, 7.286], [2.959, 3.207, 0.657], [3.902, 4.622, 8.391], [3.387, 8.741, 4.996], [4.186, 3.886, 2.878], [9.617, 10.052, 7.513], [9.993, 3.94, 4.072], [10.688, 1.361, 9.512], [2.951, 0.601, 0.164], [5.097, 9.449, 2.465], [4.189, 9.876, 7.556], [6.725, 3.846, 7.859], [8.233, 9.112, 5.467], [9.333, 7.935, 0.894], [5.438, 1.0, 8.901], [9.591, 4.441, 9.041], [1.182, 4.598, 8.283], [2.164, 9.323, 9.018], [8.076, 6.121, 2.282], [0.712, 5.837, 5.885], [1.227, 4.24, 2.333], [7.982, 1.602, 4.329], [6.726, 9.721, 8.261], [0.098, 2.27, 7.086], [4.13, 7.223, 10.136], [4.389, 6.238, 1.687], [7.968, 9.602, 2.59], [8.462, 10.023, 10.309], [3.154, 1.784, 8.482], [9.389, 6.857, 6.851], [0.301, 9.792, 10.874], [8.844, 3.931, 6.595], [0.202, 7.053, 9.113], [6.102, 0.951, 0.825], [5.202, 3.489, 10.479], [8.71, 1.023, 1.623]], "Si": [[10.544, 7.041, 5.716], [1.394, 3.161, 1.15]], "Sn": [[5.027, 2.977, 8.476], [2.431, 8.995, 6.825], [4.617, 8.228, 1.004], [6.797, 0.065, 10.058], [9.348, 9.963, 1.16], [1.58, 10.697, 1.358], [7.263, 2.916, 5.849], [3.615, 10.869, 9.325], [8.002, 3.004, 0.606], [4.753, 2.463, 1.347], [4.119, 10.416, 3.941]], "W": [[0.136, 5.362, 9.772], [8.094, 6.713, 0.315]]}}, "run_times": ["r²SCAN response to a field in our DFT code, 4 runs (97 to 104 atoms): 27 to 38 s each on one H100."]}